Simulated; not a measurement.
{"formula": "Ru2PdGa3", "space_group": "P4/mmm", "property": "optical response and colour of a metal", "method": {"name": "r²SCAN", "program": "dft", "known_error": "In our tests on 21 metals, its reflectance near 633 nm missed the measured one by 4 percentage points in the median, but by 19 to 28 in copper, TiN and AuAl₂, and in an earlier test by 38 in VN."}, "notes": ["The spectrum is that of independent particles, without local fields or spin–orbit coupling. The free electrons' damping isn't calculated, but taken as 0.1 eV. The transitions between bands are smeared by 0.1 eV, and their lifetimes, which would smooth peaks and dips, are left out.", "A reflectance is a flat surface's at normal incidence, and the colour is that of its mirror reflection in daylight. They and ε are means over polarisations. The film is free-standing and has that mean ε, and the sunlight is AM1.5G. The sphere is far smaller than the wavelength, and a value for a range is a mean over photon energy. The dip is the lowest clear local minimum from 390 to 750 nm, and its place is only rough.", "The lowest plasmon is taken as the first energy at which ε₁ rises through zero with an ε₂ under 2, or under 5 if that zero is sharp. The strongest peak of energy loss can lie far higher. Over 8 eV ε₁ often grazes zero, so the plasmon can be many eV wide, and another zero could have counted. Its energy hasn't been tested against measurement."], "structure": {"cell": {"a": 3.04, "c": 8.953}, "sites": [["Ru", "2g", 0, 0, 0.3322], ["Pd", "1a", 0, 0, 0], ["Ga", "1d", 0.5, 0.5, 0.5], ["Ga", "2h", 0.5, 0.5, 0.1799]], "relaxed_in": "r²SCAN", "starting_structure": "a calculated one from the Open Quantum Materials Database"}, "values": {"unscreened_plasma_energy_of_free_electrons_eV": 5.29, "least_unscreened_plasma_energy_over_polarisations_eV": 3.76, "polarisation_of_plasmon_and_onset": "across c", "lowest_plasmon_eV": 19.48, "interband_onset_eV": null, "reflectance_percent": {"450 nm": 45, "550 nm": 43, "633 nm": 40, "650 nm": 39}, "permittivity_at_633_nm": {"ε1": 5.5, "ε2": 12}, "dip_in_reflectance": {"wavelength_nm": 700, "reflectance_percent": 37}, "interband_ε2": {"0.5 eV": 43, "0.75 eV": 30, "1 eV": 18, "1.25 eV": 15, "1.5 eV": 9.2, "2 eV": 12, "3 eV": 12, "5 eV": 6.6}, "colour_CIELAB": {"L*": 71, "a*": -1, "b*": -3, "C*": 3}, "sunlight_absorbed_by_an_opaque_piece_percent": 45, "daylight_through_a_10_nm_film_percent": 32, "width_of_hyperbolic_range_eV": 0.0, "absorption_of_a_small_sphere_in_water_um2_per_um3": {"400 to 700 nm": 15, "700 to 1350 nm": 9.6}, "mean_interband_ε2_from_800_to_2500_nm": 22}, "ground_state": {"method": "r²SCAN", "program": "dft", "energy_above_hull_meV_per_atom": 35, "magnetic_order": "none"}, "notes_on_the_results": {"notes": ["The free electrons' plasma energy is 5.29 eV (5.9 across c and 3.8 along c). The plasmon is given for light polarised across c, where the crystal conducts best. That polarisation's ε₁ first rises through zero at 1.66 eV, but with an ε₂ of 7.8 that is too damped to count as a plasmon. The lowest zero that is sharp, or has little loss, is the plasmon at 19.48 eV.", "Up to 8 eV, the mean ε₂ of the transitions between bands has local peaks of 14 at 2.7 eV and 10 at 7.0 eV. For light polarised across c, the ε₂ of the transitions between bands is already over 1 at 0.3 eV, the lowest energy that is looked at, so no onset is given. A clear window, in which it stays under 1 just above the plasmon, is looked for only where the plasmon lies under 5 eV.", "Between 0.5 and 5 eV, a small sphere of it in water absorbs with its most prominent peak at 4.63 eV, where its cross-section for each volume is 46 μm² per μm³ and ε is −1.2 + 7.3i for the polarisation that absorbs most. The sphere's plasmon needs ε₁ near −3.5 and a small ε₂.", "From 4.37 eV to 4.78 eV, ε₁ is negative for one polarisation and positive for another, and that is the widest of several such stretches. But to count as hyperbolic it has to be larger in size than ε₂ in both, and no such range is 0.05 eV wide. Within that stretch it comes nearest at 4.52 eV, where ε is 2.5 + 6.3i across c and −2.2 + 9.0i along c.", "The remaining notes are on the crystal's structure and ground state.", "The crystal lies 35 meV per atom above another structure of this formula, one built by analogy with a form of LiRu₂Ga₃, in space group Cmmm."]}, "run_times": {"this_property": ["r²SCAN single point with independent-particle optics (6 atoms, 726 k-points, 363-point k-mesh for the optics, 88 bands, k·p interpolation between the k-points): 90 s on 4 vCPUs (Intel Xeon)."]}}